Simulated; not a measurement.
{"formula": "Cs2BiF6", "space_group": "Fm-3m", "property": "magnetic ground state among collinear orders", "method": {"name": "r²SCAN", "program": "dft", "known_error": "On insulators without a U in our tests, it told rightly whether a magnet has a net moment or is an antiferromagnet in 124 of 135, missed measured ordered moments by 0.4 μB on average, and gave an order to 9 of 22 that really have none. Its competing phases and elements may have used any of our builds. Put on one zero, their energies agreed within 0.13 meV per atom in nine of ten, but about one magnetic run in fifty ended in another state."}, "notes": ["The moments are spins alone, and a site's is that within a sphere whose radius is about 0.4 of its atom's shortest bond.", "The values leave out spin–orbit coupling."], "caution": "Some of these results are doubtful; see the notes after them.", "values": {"magnetic_order": "antiferromagnetic", "kind_of_order_is_decided_in_this_method": true, "net_moment_μB_per_formula_unit": 0.0, "site_moments_μB": {"Bi": [0.13, -0.13], "F": [0.12, -0.12]}, "list_of_orders": [{"order": "the ground state's order (spins opposed in 2/3 of the F–F pairs at 3.58 Å)", "energy_meV_per_magnetic_atom": -0.8}, {"order": "spins opposed in half of the F–F pairs at 3.58 Å", "energy_meV_per_magnetic_atom": -0.6}, {"order": "parallel spins", "energy_meV_per_magnetic_atom": 0}]}, "structure": {"cell": {"a": 9.33}, "sites": [["Cs", "8c", 0.25, 0.25, 0.25], ["Bi", "4a", 0, 0, 0], ["F", "24e", 0.2284, 0, 0]], "relaxed_in": "r²SCAN", "starting_structure": "a calculated one from the Alexandria database"}, "ground_state": {"method": "r²SCAN", "program": "dft", "energy_above_hull_meV_per_atom": 60}, "notes_on_the_results": {"notes": ["By their coarse meshes of k-points, the list's energies can be several meV off.", "Another structure of this formula, one from OQMD in space group P-3m1, lies 39 meV per atom below the crystal.", "Spins are parallel out to 3.01 Å, and opposed in 2/3 of the F–F pairs at 3.58 Å and in none at 4.26 Å. Each spin is spread over several atoms or lies between them. The spin density's absolute value adds up to 1.11 μB per formula unit, and the moments within atomic spheres, without their signs, to 0.87. The state that counts as parallel spins has a net moment of 1.00 μB per formula unit.", "This is the lowest state found from six collinear starts. The list's distances and energies, per Bi or F atom, are from rougher runs with fewer k-points, on the structure relaxed from parallel spins. With the full k-points, and relaxed only where that promised a gain, this state lies 0.8 meV per Bi or F atom below parallel spins. Relaxing this order promised next to no gain, so its structure is the one to which the parallel start relaxed. The list leaves out the starts that lost their opposed spins, or that were compared only on other k-points.", "Where a spin is spread over several atoms, as here, the gap in r²SCAN was typically about half of HSE06's in our tests.", "By the formula's charges, its Bi has a partly filled s shell, so in the real crystal those ions may split into two valences, and have no moments. In our tests the lowest forms of BaBiO₃, SrBiO₃ and BiO₂ had two Bi sites and no moments."]}}